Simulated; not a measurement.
{"formula": "GeP", "space_group": "P-3m1", "property": "electric field gradients and quadrupole couplings", "method": {"name": "r²SCAN+rVV10", "program": "dft", "known_error": "These runs use's own PAW data, which differ from the ground state's."}, "notes": ["The gradients are for atoms at rest. Vzz is the tensor's principal value of largest size. A coupling is the size of eQVzz/h, for the isotope's tabulated quadrupole moment Q (Stone, IAEA, INDC(NDS)-0833, 2021)."], "caution": "Some of these results are doubtful; see the notes after them.", "values": {"sites": {"Ge": {"Vzz_1e21_V_per_m2": -1.63, "asymmetry": 0.0, "Vzz_axis": "along c (towards a neighbouring Ge)", "isotope": "73Ge", "quadrupole_coupling_size_MHz": 7.72, "highest_NQR_line_MHz": 1.29}, "P": {"Vzz_1e21_V_per_m2": -5.67, "asymmetry": 0.0}}}, "structure": {"cell": {"a": 3.635, "c": 7.636}, "sites": [["Ge", "2c", 0, 0, 0.1602], ["P", "2d", "1/3", "2/3", 0.2962]], "relaxed_in": "r²SCAN+rVV10", "starting_structure": "a calculated one from the Alexandria database"}, "ground_state": {"method": "r²SCAN+rVV10", "program": "dft", "energy_above_hull_meV_per_atom": 22, "magnetic_order": "none"}, "notes_on_the_results": {"notes": ["By Löwdin's projections in the DFT code, Ge's p orbital along the axis of Vzz holds 0.88 electrons, and the two across it 0.82 each on average. These counts move charge from anions to cations, so they compare only between sites with like neighbours, and to about 0.03 electron. In our tests an imbalance of under 0.2 electron followed the gradient poorly.", "At P, a coarser mesh of k-points may change the gradient by up to a quarter, or by 0.04 × 10²¹ V/m² where it is small.", "The remaining notes are on the crystal's structure and ground state.", "The crystal lies 22 meV per atom above another structure of this formula, a measured one (COD 1562070) in space group C2/m.", "The ground state's bands, in r²SCAN+rVV10, touch or overlap only slightly, and that functional can close a real gap."]}, "run_times": {"this_property": ["r²SCAN+rVV10 single point with electric field gradients (4 atoms, 14,415 k-points): 1.8 min on 4 vCPUs (Intel Xeon).", "r²SCAN+rVV10 single point with electric field gradients on a coarser k-mesh as a check (4 atoms, 5,577 k-points): 38 s on 4 vCPUs (Intel Xeon).", "r²SCAN+rVV10 single point (4 atoms, 500 k-points): 8 s on 4 vCPUs (Intel Xeon).", "Together these used 10 vCPU-minutes."]}}